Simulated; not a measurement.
{"formula": "MgZnSn2", "space_group": "P4/mmm", "property": "plasma frequency and Fermi velocity", "method": {"name": "r²SCAN", "program": "The DFT code and BoltzTraP2 26.3.1", "known_error": "In our tests on 28 metals, its plasma frequencies missed the measured ones by 13% in the median and were mostly too high, most of all in the magnets Fe and FeSn, at 1.7 and 2.6 times the measured."}, "notes": ["BoltzTraP2 interpolated the bands from 9702 irreducible k-points. The sums over the Fermi surface are at 300 K, without spin–orbit coupling. The plasma frequency is Drude's, unscreened. All electrons are taken to have one mean free path λ, which isn't calculated. Correlations that make electrons heavier are left out.", "The remaining notes are on the crystal's structure and ground state.", "r²SCAN puts grey tin, the reference for Sn, about 0.1 eV per atom too far below white tin, the metal (against the real difference in Mehl et al., arXiv:2010.07168). So a metal's formation energy can be about 0.1 eV too high for each Sn atom, as our fit to measured intermetallics also finds, with a wide scatter. That changes its energy above the hull only where elemental Sn is a competing phase."], "values": {"plasma_frequency_eV": 9.76, "rms_fermi_velocity_1e5_m_per_s": 14.3, "resistivity_times_mean_free_path_1e-16_ohm_m2": 7.61, "lowest_plasma_frequency_eV": 8.82, "highest_plasma_frequency_eV": 10.19, "resistivity_times_mean_free_path_along_best_axis_1e-16_ohm_m2": 7.15, "resistivity_times_mean_free_path_along_worst_axis_1e-16_ohm_m2": 8.75}, "structure": {"cell": {"a": 4.597, "c": 4.198}, "sites": [["Mg", "1a", 0, 0, 0], ["Zn", "1c", 0.5, 0.5, 0], ["Sn", "2e", 0, 0.5, 0.5]], "relaxed_in": "r²SCAN", "starting_structure": "a calculated one from the Alexandria database"}, "ground_state": {"method": "r²SCAN", "program": "dft", "energy_above_hull_meV_per_atom": 199, "magnetic_order": "none"}, "notes_on_the_results": {"notes": ["The plasma frequency is 10.19 eV in the ab plane and 8.82 along c, with a root mean square of 9.76. On their own k-mesh, these sums have 0.39 states per eV and atom at the Fermi level.", "The resistivity times λ is 7.15 × 10⁻¹⁶ Ω m² in the ab plane and 8.75 along c, with a harmonic mean of 7.61."]}, "run_times": {"this_property": ["r²SCAN single point with band energies, 8 runs (4 atoms, 490 k-points): from 10 s (bands at 90 k-points) to 21 s (bands at 320 k-points) on 4 vCPUs (Intel Xeon), summing to 2.0 min.", "r²SCAN single point with band energies, 7 runs (4 atoms, 490 k-points): from 6 s (bands at 1,384 k-points) to 21 s (bands at 2,425 k-points) on 16 vCPUs, summing to 1.8 min.", "BoltzTraP2, band interpolation and Boltzmann transport, 4 runs (4 atoms, 4 bands): from 10 s (512 irreducible k-points) to 22 s (1,384 irreducible k-points) on 4 vCPUs (AMD EPYC), summing to 57 s.", "BoltzTraP2, band interpolation and Boltzmann transport, 2 runs (4 atoms, 4 bands): 58 s (3,600 irreducible k-points) and 7.0 min (9,702 irreducible k-points) on 32 vCPUs (Intel Xeon).", "Together these used 4.9 vCPU-hours."]}}